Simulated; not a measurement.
{"formula": "K3NaV2O7", "space_group": "C2/m", "property": "band gap", "method": {"name": "HSE06, without phonons or spin–orbit coupling, but for the values that name the coupling", "program": "dft"}, "notes": ["Coordinates of k are in the reciprocal axes of the conventional cell."], "structure": {"cell": {"a": 10.193, "b": 5.915, "c": 7.033, "beta": 100.38}, "sites": [["K", "2a", 0, 0, 0], ["K", "4i", 0.3219, 0, 0.2977], ["Na", "2c", 0, 0, 0.5], ["V", "4i", 0.3696, 0, 0.7866], ["O", "2b", 0, 0.5, 0], ["O", "4i", 0.2155, 0, 0.8403], ["O", "8j", 0.1058, 0.2673, 0.3396]], "relaxed_in": "r²SCAN", "starting_structure": "a calculated one, made by putting other elements into a structure from the Materials Project or the Crystallography Open Database and relaxing it with the learned potential PET-OMat"}, "values": {"band_gap_eV": 5.05, "gap_type": "indirect", "valence_top_at": "zone-boundary point k = (0, 0, 0.5)", "conduction_bottom_at": "zone-boundary point k = (1, 0, 0)", "least_direct_gap_eV": 5.15, "least_direct_gap_at": "zone-boundary point k = (0, 0, 0.5)", "band_gap_with_spin_orbit_eV": 5.05}, "ground_state": {"method": "r²SCAN", "program": "dft", "energy_above_hull_meV_per_atom": 0, "band_gap_eV": 3.83, "magnetic_order": "none"}, "notes_on_the_results": {"notes": ["Spin–orbit coupling doesn't change the gap in r²SCAN on this structure, and so is taken not to change HSE06's."], "on_the_method": {"known_error": "In our tests on 35 oxides of early transition metals to which it gave over 4 eV, HSE06's gap was always wider than the measured one, mostly an edge of absorption, by 1.0 eV on average."}}, "run_times": {"this_property": ["HSE06 single point with band energies (13 atoms, 30 k-points, bands at 7 k-points): 12 s on 16 vCPUs (AMD EPYC).", "r²SCAN+SOC single point with band energies (13 atoms, 48 k-points, with a search for the band edges over many further k-points): 12 s on 16 vCPUs (AMD EPYC).", "Together these used 6.4 vCPU-minutes.", "Of these, the runs added for a study of the band edges with spin–orbit coupling (methods run: r²SCAN+SOC) used 3.2 vCPU-minutes.", "A calculation may also rest on runs that weren't added for it."]}}